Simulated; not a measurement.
{"fragment": "SiH3", "formula": "SiH3", "covered_by": "Cl*, 8 in the cell, or 6.9 a nm²", "face": "NiSi(111)", "about": "Part of a network of reactions for the thermal atomic layer deposition of NiSi on itself. The slab was cut from the crystal at rev-vdW-DF2's lattice (a = 5.156, b = 3.364, c = 5.600 Å), and is 8.2 Å thick, with its lowest 57% of atoms held and Ni and Si outermost. In rev-vdW-DF2 it had the lowest surface energy, by only 1 to 3%, of 39 endings of 9 low-index faces that aren't polar, each in its smallest cell, at chemical potentials midway between those of the film's equilibria with its two neighbouring solids. In rev-vdW-DF2's tests of this slab with Cl, CO and an adatom, a finer k-mesh than the energies' moved an energy of adsorption by up to 0.01 eV (0.8%), a wider cell (where the site was the same) by 0.009 eV (0.7%), and more held layers by 0.03 eV (2.3%), where the percentages are of those energies' mean size.", "method": "Plane-wave PAW DFT in our DFT code. rev-vdW-DF2 made the structures and vibrations, from starts that learned potentials proposed, and r²SCAN+rVV10, optB88-vdW and RPBE are single points on those structures. optB88-vdW is close kin to rev-vdW-DF2, so their agreement shows little. RPBE has no dispersion, so it binds large fragments too weakly, to the slab and to each other. A star marks what is adsorbed. Energies are electronic, with no zero-point energy unless they say so. PET-MAD ran with D3 dispersion. The slab is Ni42Si48, with its lowest 51 atoms held, in a cell of 1.16 nm² by 25 Å, with a dipole correction. Its k-mesh is 2×2 shifted for structures and 3×3 shifted for energies, which are extrapolated from a Gaussian smearing of 0.2 eV. Each energy had a search for lower electronic states. rev-vdW-DF2's also tested for a magnet, and the other methods have spin only where it found one. In a bond or a structure the slab's atoms are marked (s) and the layer's (l), and z is from the slab's highest atom under the layer alone. Atoms count as bonded within 1.22 times the sum of their covalent radii plus 0.1 Å, and hollows of different stacking aren't told apart. Wavenumbers are with the slab held still, so by the reduced mass the stretch of a bond to one of its atoms is too low, by up to about half where that atom is much the lighter. The layer is held still too, so the stretch of a heavy atom's bond to one of its light atoms can be several times too low. The layer's copies are spectators, and whatever the equation names is added to them. Every structure has that same count, which stay whole on the slab but are arranged anew, and its energy is taken against the layer alone, as its own search arranged it, which needn't be the lowest way. What is added can squeeze the spectators into the rest of a small cell, which can cost more than on a wide face at this coverage. Only a metal atom that is added, bare or in a complex, may bond to spectators, and not if one of its ligands is their like. Any other bond to one counts as another species, and so as another step. Whether such a layer would form, or last at a process's temperature, isn't tested here.", "the_layer_alone_in_rev-vdW-DF2": {"copies_by_their_bonds": {"Cl to 1 Si": 6, "Cl to 1 Ni and 1 Si": 2}}, "known_errors": ["Against 9 binding energies of H, O and small molecules on Ru, Rh and Ir, derived from measurements, the mean absolute error was 0.33 eV (29% of the mean size) in rev-vdW-DF2, 0.49 (43%) in r²SCAN+rVV10, 0.33 (29%) in optB88-vdW and 0.29 (25%) in RPBE. In rev-vdW-DF2, all of them were too strong. RPBE's error is mostly that of NH₃ and two alkanes, which it binds too weakly or not at all. In rev-vdW-DF2, 7 differences between them of over 0.2 eV (0.61 on average) were 25% off, and 100% had the right sign. So rev-vdW-DF2 missed our pass mark (0.2 eV and 25%, with differences under 50% off and 85% right in sign). Trends between faces are barely tested. No measured case had a halogen, a precursor or a large ligand, or was on Mo or a compound.", "That check is of clean faces. Among spectators only two values were checked, water's binding among O on Ru and CO's barrier to burning among O on Rh (with 0.44 of a layer, against the measured 0.5), and the mean absolute error was 0.18 eV (20% of the mean size) in rev-vdW-DF2, 0.33 (37%) in r²SCAN+rVV10, 0.18 (21%) in optB88-vdW and 0.27 (30%) in RPBE. These are too few for a pass.", "A lower arrangement may exist. A fragment that is no step's reactant has seldom had such a start.", "Of 161 random states and tops on covered faces, a search twice as long from another seed found one lower by over 0.1 eV for 29 (18%), by 1.12 eV at most, and only a higher one for 25. It found one for 1 of the 2 that had none.", "In 14 random cases with no spin in the narrower cells, VASP's r²SCAN+rVV10 gave the saddles' heights over their two ends within 0.008 eV of this program's on average (1.0% of their mean size), and 0.04 eV at worst."], "search": "The learned potential PET-MAD relaxed 62 starts, and then 32 changes to the lowest. Some were set aside, as it bonded to a spectator (10 starts); a spectator rose out of contact with the slab (4 starts). Another learned potential relaxed the lowest again. DFT relaxed 4 of the proposed structures.", "reaction": "SiH4(g) → SiH3* + 0.5 H2(g)", "its_energy_eV": {"covered": {"rev-vdW-DF2": -0.46, "r²SCAN+rVV10": -0.61, "optB88-vdW": -0.39, "RPBE": 0.28, "range": "0.89 eV, 205% of their mean size (0.22 eV without RPBE)", "signs": "differ, but only by RPBE's"}, "clean": {"rev-vdW-DF2": -0.88, "r²SCAN+rVV10": -0.97, "optB88-vdW": -0.89, "RPBE": -0.53}}, "rise_from_the_clean_face_eV": {"rev-vdW-DF2": 0.41, "r²SCAN+rVV10": 0.36, "optB88-vdW": 0.5, "RPBE": 0.81, "range": "0.45 eV, 87% of their mean size (0.14 eV without RPBE)", "signs": "agree"}, "in_rev-vdW-DF2": {"bonded": "Si to 1 Ni and 1 Si; H to 1 Ni", "bonded_on_the_clean_face": "Si to 1 Si", "bonds_to_the_slab_Å": {"Si1–Si(s)": [2.33], "Si1–Ni(s)": [2.41], "H2–Ni(s)": [1.63]}, "own_bonds_Å": {"Si1–H2": 1.6, "Si1–H3": 1.49, "Si1–H4": 1.49}, "bader_charge_e": 0.19, "bader_charges_e": {"Si1": 1.93, "H2": -0.53, "H3": -0.6, "H4": -0.61}, "work_function_eV": {"the_layer_alone": 5.57, "with_it": 5.38}, "wavenumbers_cm-1": "64 197 307 448 466 573 733 882 1394 1608 2166 2197", "to_the_nearest_spectators_Å": ["H2–Cl(l) 2.58", "H2–Cl(l) 2.79", "H4–Cl(l) 3.31"], "structure_Å": "Si1 0.00 0.00 1.72; H2 -1.26 0.92 1.39; H3 -0.67 -0.96 2.65; H4 0.96 0.92 2.39; Si(s) 0.40 -0.93 -0.37; Ni(s) -1.10 0.88 -0.23; Cl(l) -1.94 3.31 2.10; Cl(l) -3.85 0.06 1.93; Cl(l) 3.31 3.21 1.96"}, "run_times": ["a search for a fragment's layers with the learned potential PET-MAD (106 atoms): 2,197 s on 16 vCPUs (AMD EPYC).", "anneals by molecular dynamics, and relaxations with a learned potential, and not DFT (98 atoms): 112 s on one shared H100.", "relaxations with a learned potential, and not DFT, 2 runs (98 to 102 atoms): 1 to 2 s each on one shared H100.", "rev-vdW-DF2 relaxation of a slab in our DFT code, 8 runs (98 to 102 atoms): 64 to 90 s each on 16 vCPUs (AMD EPYC).", "rev-vdW-DF2 single point on a slab in our DFT code, with a search for lower electronic states, 3 runs (98 to 102 atoms): 60 to 374 s each on 16 vCPUs (AMD EPYC, Intel Xeon).", "a search for a fragment's poses with the learned potential PET-MAD (94 atoms): 210 s on 16 vCPUs (AMD EPYC).", "a search for a fragment's poses among spectators with the learned potential PET-MAD (102 atoms): 294 s on 16 vCPUs (Intel Xeon).", "r²SCAN+rVV10 single point on a slab in our DFT code, with a search for lower electronic states, 2 runs (98 to 102 atoms): 224 to 278 s each on 16 vCPUs (AMD EPYC).", "optB88-vdW single point on a slab in our DFT code, with a search for lower electronic states, 2 runs (98 to 102 atoms): 60 to 86 s each on 16 vCPUs (AMD EPYC).", "RPBE single point on a slab in our DFT code, with a search for lower electronic states, 2 runs (98 to 102 atoms): 53 to 70 s each on 16 vCPUs (AMD EPYC, Intel Xeon).", "rev-vdW-DF2 force constants of an adsorbate by finite differences in our DFT code (102 atoms): 831 s on 16 vCPUs (Intel Xeon)."]}